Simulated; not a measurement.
{"material": "amorphous In₃₅Zn₂₇Sn₂₆Hf₁₂ oxide", "family": "amorphous oxide semiconductors", "design": {"base": "In", "second": "Zn", "second_percent": 27, "third": "Hf", "third_percent": 12, "fourth": "Sn", "fourth_percent": 26}, "nominal_atomic_percent": {"Hf": 4.7, "In": 13.7, "O": 60.86, "Sn": 10.18, "Zn": 10.57}, "method": "One cell of this glass, which learned potentials quenched from the melt and DFT then relaxed. One cell's values scatter about the glass's. Springs kept the hot anions from pairing. So fast a quench leaves more disorder than a real glass has, and the composition may really crystallise or unmix. VASP then calculated the cells in r²SCAN+rVV10 at one k-point, without spin. A cell counts as relaxed if no force is over 0.15 eV/Å. A learned potential proposes how the ions follow a strain or a field, and directions in which it slides are pinned. That can leave one cell's modulus a fifth too high. The moduli are Voigt's averages, an upper bound. Neighbours are counted within 1.32 times the cation's usual distance to its three nearest anions, and their means are over the cations. The mean bond length averages each kind of bond's median. The formation energy is from the elements' crystals and molecules, whose runs had their own cutoff and k-meshes, with no correction. The electrons' responses are plain r²SCAN's. The spectrum is of independent electrons on a finer mesh, with the empty bands raised by HSE06's shift. Tauc's line is fitted where α is 30,000 to 200,000 per cm, and no gap is given where it ends well below the cells' lowest transitions. The index is at 633 nm, from ε∞ in a finite field, with that spectrum's dispersion.", "check_against_measurements": {"summary": "Against measurements on dense films and bulk glasses of oxides and oxynitrides, this method's mean error, and its root-mean-square error in a change, were: density 1% low and 5% (45 cases); Young's modulus 18% low and 21% (29 cases); index 1% high and 3% (34 cases); dielectric constant κ 3% low and 37% (76 cases); Tauc gap 13% low and 23% (31 cases, and 1 with no value). Over amorphous materials of all sorts, they were 1% high and 2% for 50 bond lengths, and 1% high and 13% for 53 coordination numbers. No formation energy or thermal conductivity was compared.", "properties": {"density": {"bar": "met", "least_change_taken_as_resolved": "12%"}, "Young's modulus": {"bar": "missed, with an error in a change of 21% (23% among films), against a bar of 11% and 64% for predicting no change", "least_change_taken_as_resolved": "26%"}, "refractive index": {"bar": "missed, with an error in a change of 4.1% among films, against a bar of 3.5% and 19% for predicting no change", "least_change_taken_as_resolved": "7%"}, "dielectric constant κ": {"bar": "missed, with an error in a change of 37% (45% among films), against a bar of 15% and 90% for predicting no change", "least_change_taken_as_resolved": "57%"}, "mean bond length": {"bar": "missed, with an error in a change of 2.7% among films, against a bar of 2% and 22% for predicting no change", "least_change_taken_as_resolved": "4%"}, "mean coordination number": {"bar": "missed, with an error in a change of 13% (15% among films), against a bar of 10% and 69% for predicting no change", "least_change_taken_as_resolved": "17%"}}}, "atoms_in_the_cell": {"Hf": 5, "In": 14, "O": 62, "Sn": 10, "Zn": 11}, "density_g_per_cm3": 6.956, "youngs_modulus_gpa": 111.237, "mean_coordination": 5.4, "mean_bond_length_angstrom": 2.083, "formation_energy_ev_per_atom": -1.984, "bulk_modulus_gpa": 117.34, "shear_modulus_gpa": 41.444, "failures": [], "structure_from_the_learned_potential": {"cubic_cell_side_angstrom": 10.902, "positions_angstrom": {"Hf": [[9.796, 3.183, 8.329], [2.356, 2.631, 6.785], [6.921, 5.65, 7.389], [6.969, 2.803, 5.989], [4.621, 5.166, 4.879]], "In": [[10.225, 8.765, 4.272], [3.489, 10.431, 8.798], [4.368, 7.893, 6.876], [0.927, 3.22, 0.076], [3.848, 2.073, 0.731], [5.454, 1.883, 8.644], [3.49, 5.557, 1.643], [7.391, 9.877, 3.214], [6.045, 10.511, 0.37], [0.91, 5.937, 4.846], [1.155, 0.667, 2.363], [8.454, 6.413, 2.612], [10.478, 6.357, 10.473], [6.624, 10.0, 6.356]], "O": [[7.628, 0.818, 10.386], [7.907, 3.093, 1.198], [10.707, 2.424, 1.758], [2.39, 9.812, 10.698], [9.868, 8.143, 2.219], [1.224, 7.875, 3.793], [4.858, 9.823, 7.402], [7.483, 7.856, 3.771], [3.041, 4.042, 5.435], [1.637, 6.543, 6.646], [7.005, 6.0, 1.106], [4.742, 4.733, 3.022], [5.124, 8.729, 10.499], [3.994, 6.141, 10.576], [8.716, 7.515, 10.18], [4.7, 5.873, 7.272], [8.42, 4.434, 3.515], [6.356, 5.791, 9.371], [7.768, 9.548, 8.037], [0.093, 10.753, 4.06], [10.467, 9.014, 6.554], [3.007, 8.119, 8.584], [7.378, 9.19, 1.19], [4.139, 7.118, 4.803], [9.429, 1.339, 7.503], [2.781, 4.092, 8.402], [4.711, 0.693, 10.141], [1.913, 5.433, 3.024], [1.454, 7.004, 0.354], [8.396, 3.95, 9.49], [3.607, 7.732, 1.933], [5.915, 2.379, 4.309], [0.252, 3.965, 4.387], [2.885, 10.396, 3.38], [5.88, 3.649, 7.678], [8.696, 6.622, 7.328], [6.633, 1.154, 7.072], [5.303, 3.451, 10.356], [0.498, 3.611, 7.195], [0.912, 1.323, 6.05], [2.784, 3.848, 0.639], [6.487, 4.857, 5.497], [3.495, 1.342, 5.486], [5.146, 0.889, 1.885], [10.541, 10.756, 1.017], [8.142, 0.806, 2.49], [3.409, 1.582, 8.119], [8.526, 10.134, 5.117], [9.807, 6.647, 4.629], [0.157, 7.397, 8.712], [2.799, 2.014, 2.818], [9.897, 9.839, 9.612], [6.474, 7.583, 6.541], [10.162, 5.544, 1.482], [5.655, 10.265, 4.386], [2.596, 9.058, 5.855], [1.857, 1.312, 0.233], [1.425, 10.392, 8.244], [10.367, 1.819, 9.968], [8.478, 4.026, 6.89], [8.67, 2.155, 4.986], [0.152, 4.559, 9.59]], "Sn": [[4.436, 4.916, 9.053], [9.064, 1.434, 0.813], [3.129, 8.456, 3.75], [4.473, 0.971, 3.803], [0.684, 10.835, 10.096], [9.263, 8.287, 8.295], [1.329, 8.442, 7.399], [7.088, 4.403, 10.844], [3.192, 7.997, 10.745], [9.924, 0.719, 5.626]], "Zn": [[9.279, 9.084, 0.601], [0.669, 6.959, 2.107], [8.51, 0.244, 8.784], [1.258, 5.274, 8.038], [7.472, 2.652, 3.088], [6.647, 7.514, 10.797], [2.112, 3.568, 3.673], [8.092, 7.262, 5.473], [10.134, 4.003, 2.661], [9.417, 4.146, 5.204], [2.098, 10.858, 5.398]]}}, "structure_relaxed_by_dft": {"cubic_cell_side_angstrom": 10.882, "positions_angstrom": {"Hf": [[9.782, 3.217, 8.297], [2.35, 2.626, 6.766], [7.014, 5.512, 7.505], [7.001, 2.758, 5.934], [4.645, 5.153, 4.96]], "In": [[10.191, 8.71, 4.32], [3.495, 10.4, 8.788], [4.399, 7.829, 6.922], [0.92, 3.255, 0.109], [3.826, 2.069, 0.703], [5.465, 1.844, 8.609], [3.58, 5.535, 1.699], [7.391, 9.847, 3.209], [6.036, 10.508, 0.382], [0.979, 5.874, 4.859], [1.146, 0.639, 2.358], [8.422, 6.407, 2.588], [10.435, 6.359, 10.462], [6.617, 9.944, 6.329]], "O": [[7.6, 0.812, 10.335], [7.949, 3.115, 1.089], [10.693, 2.388, 1.766], [2.382, 9.832, 10.708], [9.828, 8.129, 2.262], [1.216, 7.834, 3.837], [4.866, 9.785, 7.401], [7.477, 7.832, 3.79], [3.002, 4.053, 5.421], [1.691, 6.531, 6.645], [6.96, 6.005, 1.109], [4.797, 4.713, 3.089], [5.078, 8.738, 10.506], [3.886, 6.132, 10.583], [8.679, 7.511, 10.157], [4.691, 5.778, 7.253], [8.351, 4.427, 3.437], [6.244, 5.853, 9.391], [7.774, 9.529, 8.003], [0.115, 10.715, 4.059], [10.461, 8.966, 6.536], [3.007, 8.098, 8.599], [7.366, 9.168, 1.186], [4.165, 7.098, 4.821], [9.423, 1.369, 7.468], [2.744, 4.062, 8.418], [4.698, 0.698, 10.124], [1.94, 5.413, 3.004], [1.36, 7.136, 0.369], [8.294, 4.27, 9.255], [3.596, 7.718, 1.963], [5.904, 2.364, 4.279], [0.246, 3.935, 4.378], [2.881, 10.363, 3.368], [5.952, 3.591, 7.678], [8.739, 6.564, 7.314], [6.646, 1.114, 7.028], [5.288, 3.465, 10.349], [0.499, 3.617, 7.197], [0.908, 1.328, 6.049], [2.789, 3.858, 0.679], [6.527, 4.833, 5.544], [3.477, 1.358, 5.452], [5.137, 0.905, 1.872], [10.525, 10.722, 1.005], [8.078, 0.808, 2.43], [3.419, 1.566, 8.078], [8.526, 10.122, 5.094], [9.79, 6.527, 4.657], [0.169, 7.36, 8.685], [2.779, 1.983, 2.783], [9.888, 9.816, 9.578], [6.486, 7.52, 6.625], [10.15, 5.526, 1.482], [5.64, 10.224, 4.359], [2.616, 9.048, 5.855], [1.836, 1.355, 0.145], [1.43, 10.364, 8.221], [10.269, 1.872, 9.945], [8.514, 3.979, 6.812], [8.657, 2.153, 4.89], [0.119, 4.551, 9.597]], "Sn": [[4.382, 4.917, 9.071], [9.05, 1.416, 0.785], [3.123, 8.433, 3.789], [4.462, 0.957, 3.785], [0.684, 10.814, 10.064], [9.251, 8.258, 8.26], [1.347, 8.419, 7.387], [7.072, 4.439, 10.788], [3.153, 8.004, 10.775], [9.907, 0.765, 5.573]], "Zn": [[9.269, 9.054, 0.606], [0.672, 6.926, 2.141], [8.495, 0.257, 8.727], [1.246, 5.292, 8.052], [7.424, 2.665, 3.011], [6.613, 7.528, 10.77], [2.096, 3.536, 3.637], [8.016, 7.162, 5.482], [10.103, 3.968, 2.66], [9.359, 4.369, 5.132], [2.081, 10.834, 5.389]]}}, "run_times": ["melt and quench on the learned potential PET-MAD-S 1.6 (with VASP's single points, to correct its pressure), 6 runs (100 to 103 atoms): 3,287 to 4,741 s each on 16 vCPUs (AMD EPYC, Intel Xeon).", "r²SCAN+rVV10 relaxation in VASP, 6 runs (100 to 103 atoms): 772 to 16,506 s each on 16 vCPUs (AMD EPYC, Intel Xeon).", "r²SCAN response to a field in VASP, 4 runs (100 to 102 atoms): 1,627 to 3,017 s each on 16 vCPUs (AMD EPYC, Intel Xeon).", "r²SCAN+rVV10 force constants in VASP, 4 runs (100 to 102 atoms): 1,496 to 2,932 s each on 16 vCPUs (AMD EPYC).", "r²SCAN+rVV10 elastic constants in VASP, 6 runs (100 to 103 atoms): 2,731 to 6,732 s each on 16 vCPUs (AMD EPYC, Intel Xeon).", "HSE06 levels in VASP, 4 runs (100 to 102 atoms): 340 to 465 s each on 16 vCPUs (AMD EPYC, Intel Xeon).", "r²SCAN optical spectrum in VASP, 4 runs (100 to 102 atoms): 1,814 to 2,399 s each on 16 vCPUs (AMD EPYC, Intel Xeon).", "r²SCAN response to a field in VASP (again, by damped steps, as the Born charges had missed their sum rule) (102 atoms): 6,856 s on 16 vCPUs (AMD EPYC)."]}